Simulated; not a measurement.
{"formula": "Ag3Sb", "space_group": "Pmmn", "property": "electric field gradients and quadrupole couplings", "method": {"name": "r²SCAN", "program": "dft", "known_error": "In our tests on 74 crystals, 83 quadrupole couplings of various elements lay typically 10% from the measured ones, and within 25% four times in five, though small ones can be far off."}, "notes": ["The gradients are for atoms at rest. Vzz is the tensor's principal value of largest size. A coupling is the size of eQVzz/h, for the isotope's tabulated quadrupole moment Q (Stone, IAEA, INDC(NDS)-0833, 2021). A site's number counts its element's sites in the structure's order.", "Spin–orbit coupling is left out, which can move the gradients at and beside Sb. In our tests it moved some heavy elements' by next to nothing, and Bi's in Bi₂Se₃ by over half."], "caution": "Some of these results are doubtful; see the notes after them.", "structure": {"origin_choice": 2, "cell": {"a": 4.872, "b": 5.999, "c": 5.327}, "sites": [["Ag", "2a", 0.25, 0.25, 0.1734], ["Ag", "4e", 0.25, 0.0016, 0.6534], ["Sb", "2b", 0.25, 0.75, 0.1711]], "relaxed_in": "r²SCAN", "starting_structure": "a measured one from the Crystallography Open Database"}, "values": {"sites": {"Ag1": {"Vzz_1e21_V_per_m2": -1.96, "asymmetry": 0.2}, "Ag2": {"Vzz_1e21_V_per_m2": 1.36, "asymmetry": 0.7}, "Sb": {"Vzz_1e21_V_per_m2": 2.73, "asymmetry": 0.05, "Vzz_axis": "along c", "isotope": "121Sb", "quadrupole_coupling_size_MHz": 35.9, "highest_NQR_line_MHz": 10.8}}}, "ground_state": {"method": "r²SCAN", "program": "dft", "energy_above_hull_meV_per_atom": 44, "magnetic_order": "none"}, "notes_on_the_results": {"notes": ["At Sb, a coarser mesh of k-points changes the gradient by 9%.", "By Löwdin's projections, Sb's p orbital along the axis of Vzz holds 1.33 electrons, and the two across it 1.34 each on average. These counts move charge from anions to cations, so they compare only between sites with like neighbours, and to about 0.03 electron. So small an imbalance says little about the gradient.", "At Ag1 and Ag2, a coarser mesh of k-points may change the gradient by up to a quarter, or by 0.04 × 10²¹ V/m² where it is small."]}, "run_times": {"this_property": ["r²SCAN single point with electric field gradients, 2 runs (8 atoms): 8 s (1,188 k-points) and 24 s (2,548 k-points) on 16 vCPUs.", "r²SCAN single point (8 atoms, 560 k-points): 25 s on 4 vCPUs (AMD EPYC).", "Together these used 10 vCPU-minutes."]}}